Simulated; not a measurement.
{"formula": "SrHg2O2Cl2", "space_group": "P2_1/c", "property": "point defect", "of": {"defect": "La on Hg's site", "site": ["Hg", "4e", 0.397, 0.6696, 0.3658]}, "method": {"name": "r²SCAN supercell at one k-point, searched from several starting structures in PBEsol, corrected for its size, and set against HSE06's band edges", "program": "VASP 6.6.1, with our DFT code for the band edges and the permittivity, and pydefect 0.10.1 for the correction"}, "notes": ["Charges from +1 to −1 were calculated, in a supercell of 56 atoms whose images lie 10.9 Å apart. There, at one mean-value k-point, away from Γ, VASP relaxed twelve defect structures with PBEsol, and then, with r²SCAN, the best at each charge that the defect held. A relaxation stops, often at its first step in the second functional, once it is predicted to gain under 4 meV more in the first or 8 meV in the second, and that gain is counted. One that runs out of steps may have up to 50 meV left. The size correction (after Kumagai and Oba) uses a static permittivity of 9.7 to 10.9 by axis. Of two sites it is on the one that is lowest at a charge of +1, by 0.50 eV in PBEsol. Its other charges were started only there, and on another site its levels may differ.", "The remaining notes are on the crystal's structure and ground state.", "The gap in r²SCAN is typically 20 to 30% too narrow, by our tests."], "caution": "Some of these results are doubtful; see the notes after them.", "structure": {"cell": {"a": 8.297, "b": 7.103, "c": 11.597, "beta": 122.32}, "sites": [["Sr", "4e", 0.1523, 0.1236, 0.3752], ["Hg", "4e", 0.233, 0.5629, 0.6051], ["Hg", "4e", 0.397, 0.6696, 0.3658], ["O", "4e", 0.1522, 0.6827, 0.7288], ["O", "4e", 0.3266, 0.0767, 0.9972], ["Cl", "4e", 0.0924, 0.1777, 0.6273], ["Cl", "4e", 0.4572, 0.6024, 0.1137]], "relaxed_in": "r²SCAN", "starting_structure": "a calculated one from the Materials Project"}, "values": {"host_band_gap_eV": 3.08, "stable_charges": [1, 0], "further_charges_may_be_stable": true, "transition_levels": [{"charges": "+1/0", "above_valence_band_eV": null, "below_conduction_band_eV": null}], "formation_energy_with_fermi_level_at_valence_band_top_eV": {"+1": -1.41, "0": null, "-1": 4.4}, "formation_energy_with_fermi_level_in_mid_gap_eV": 0.13, "growth_for_these_energies": {"chemical_potentials_from_elements_at_0_K_eV": {"La": -8.16, "Hg": 0.0}, "in_equilibrium_with": ["elemental Hg", "solid SrCl₂ from the Materials Project", "solid Sr₂HgO₂Cl₂ (structure by analogy)", "solid LaOCl from the Materials Project"]}, "unpaired_electrons": {"+1": 0, "0": 1}}, "ground_state": {"method": "r²SCAN", "program": "our DFT code", "energy_above_hull_meV_per_atom": 0, "magnetic_order": "none"}, "notes_on_the_results": {"notes": ["Aligned by the mean electrostatic potential, HSE06's valence-band top lies 0.58 eV below r²SCAN's, and its conduction-band bottom 0.34 eV above r²SCAN's, whose gap is 2.16 eV with the supercell's settings. These values leave out spin–orbit coupling, which narrows the ground state's gap by 0.03 eV. Unless it is said below, a deep level stays put while those edges move, so its depth changes by that edge's shift.", "It isn't known whether the defect can turn negative.", "At a charge of +1, it has 3 O at 2.31 to 2.43 Å and 3 Cl at 3.03 to 3.06 Å, where Hg had 3 O at 2.07 to 2.58 Å and 1 Cl at 3.10 Å, and lies 0.3 Å off the site. At a charge of 0 the defect has the localised electron. 42% of its orbital is on one Hg, with 36% in all on three O nearby. The Hg's 2 bonds to O, of 2.08 to 2.13 Å, lengthen by between 0.28 and 0.53 Å. The angle between those two bonds closes from 166° to 152°.", "At a charge of −1 it or the atoms near it can rearrange, but the best such structure that was found misses being stable by 0.02 eV where it comes nearest: it has 3 O at 2.26 to 2.35 Å and 3 Cl at 3.04 Å, where Hg had 2 O at 2.08 Å and 1 Cl at 3.10 Å, and lies 0.4 Å off the site.", "By these energies the crystal can't form from Cl₂ and O₂ at 1000 K and 1 bar (−1.20 eV for Cl and −1.10 eV for O), so the growth that needs the least of those gases is taken, whether or not it is the best.", "The following capture's numbers are only for information, and aren't settled, since the energy of one of its two charges isn't. At a charge of 0 the defect can capture a hole from the valence-band top, which frees 2.71 eV. The atoms then move, by 6.0 amu^½ Å in mass-weighted distance, and give 1.15 eV to phonons, so the emission peaks at 1.55 eV. Of that relaxation, 0.23 eV is the correction for the cell's size, mostly for the ions' polarisation beyond it. The motion and its forces are only those within the cell. By the forces that set off that motion, the phonons' mean energy is 30 meV, and so the Huang–Rhys factor is 39. That makes the band 0.44 eV wide at half its height in the cold, and 0.61 eV at 300 K. The two states' parabolas cross 0.52 eV up, which is the classical barrier to capture without light. Any error in HSE06's gap passes into these energies.", "Where La has a partly filled d or f shell, its levels are less sure, since r²SCAN misplaces such a shell. At a charge of −1 the extra electrons spread widely from each of the search's usual starting structures that settled in PBEsol, whose conduction band lies too low. So four distorted starting structures were relaxed again at a k-point where that band lies 0.51 eV higher. The lowest structure that kept those electrons localised was relaxed in r²SCAN at the usual k-point, and kept them there too.", "At a charge of 0 the electron is loosely trapped. In our tests such ones came out up to 1.1 eV deeper than in HSE06, so that charge's energy and levels aren't settled.", "These numbers aren't settled, and are only for information. With the Fermi level at the valence-band top, the formation energy came out at 1.30 eV at a charge of 0. A localised carrier's energy is from an orbital of the distorted cell without it, and moves with its band edge from r²SCAN to HSE06. Counted from the valence-band top, the runs put the level (+1/0) at 2.71 eV.", "With the Fermi level less than 1.41 eV above the valence-band top its energy is below zero, so it would form until it had pushed the Fermi level back.", "Only the nearest neighbours are listed, so longer bonds may be left out. HSE06 often makes so wide a gap too narrow, by a few tenths of an eV or, in the widest, by over 2 eV, so levels may lie further from one edge or both than is given, and one just inside the true gap may be missed. The edges' error also passes into the formation energies of charged states, and of those with a shallow or localised carrier."], "on_the_method": {"known_error": "Twenty donors' levels were 0.15 eV from measured ones on average, but the seven deeper than 0.1 eV were 0.4 off and the worst 1.4; formation energies were 0.5 eV off for Schottky and Frenkel pairs, nearly all in halides, and a like calculation of neutral oxygen vacancies was 0.8 eV off."}}, "run_times": {"this_property": ["Our DFT code, r²SCAN single point (28 atoms, 18 k-points): 21 s on 4 vCPUs (Intel Xeon).", "Our DFT code, HSE06 single point with band energies (28 atoms, 18 k-points, bands at 1 k-point): 3.6 min on 32 vCPUs (Intel Xeon).", "Our DFT code, r²SCAN single point with band energies (28 atoms, 36 k-points, bands at 4 k-points): 13 s on 16 vCPUs (AMD EPYC).", "Our DFT code, r²SCAN DFPT Γ-point phonons, permittivity and Born charges with their ground state (28 atoms, 36 k-points, further k-points of its own for the field's response): 4.4 min on 16 vCPUs (Intel Xeon).", "pydefect, finite-size charge corrections, 18 runs: 2 to 4 s each on 4 vCPUs (AMD EPYC), summing to 44 s.", "Its runs, timed or not, include those on the perfect crystal, and any on an element, but not those behind its hull of competing phases."]}}